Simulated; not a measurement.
{"formula": "Hf3RhN", "space_group": "Cmcm", "property": "relaxed structure and formation energy", "method": {"name": "r²SCAN", "program": "dft", "known_error": "On compounds other than oxides and halides in our tests, it missed measured formation enthalpies by 0.06 eV per atom and volumes by 1.6% on average. Its competing phases and elements may have used any of our builds. Put on one zero, their energies agreed within 0.13 meV per atom in nine of ten, but about one magnetic run in fifty ended in another state."}, "notes": ["A learned potential took the relaxation's first steps, and DFT finished it. No distortion of lower symmetry was looked for, except any that an order of spins or orbitals brings, so the crystal may be unstable against one.", "The values with spin–orbit coupling rest on a further run, with no atom moved. All the others leave it out.", "The hull is built from a list of measured and predicted phases of these elements, in the same method. Most of those were relaxed by a learned potential and then loosely by DFT, which in a few left the potential's cell as it was.", "In our tests the cohesive energies of 22 transition metals missed by 0.4 eV per atom on average, and a compound carries its elements' errors in proportion.", "The states at the Fermi level are averaged over about 0.1 eV.", "A label such as Hf1 counts that element's sites, in the structure's order.", "The formation energy is relative to hcp Hf, fcc Rh and N₂ molecules.", "Our list of phases has no other structure of this formula, so none was compared."], "structure": {"cell": {"a": 3.229, "b": 11.462, "c": 8.767}, "sites": [["Hf", "4c", 0, 0.0557, 0.25], ["Hf", "8f", 0, 0.3701, 0.0594], ["Rh", "4c", 0, 0.7465, 0.25], ["N", "4a", 0, 0, 0]], "relaxed_in": "r²SCAN", "before_relaxation": {"source": "a calculated one, made by putting other elements into a structure from the Materials Project or the Crystallography Open Database and relaxing it with the learned potential PET-OMat", "space_group": "Cmcm", "cell": {"a": 3.255, "b": 11.499, "c": 8.754}, "sites": [["Hf", "4c", 0, 0.0541, 0.25], ["Hf", "8f", 0, 0.3706, 0.0568], ["Rh", "4c", 0, 0.748, 0.25], ["N", "4a", 0, 0, 0]]}}, "values": {"formation_energy_eV_per_atom": -1.225, "energy_above_hull_meV_per_atom": 0, "cohesive_energy_eV_per_atom": 7.09, "band_gap_eV": 0.0, "states_at_fermi_level_per_eV_per_atom": 0.43, "unenhanced_sommerfeld_coefficient_mJ_per_K2_per_mol_of_atoms": 1.02, "density_g_per_cm3": 13.35, "volume_Å3_per_atom": 16.22, "magnetic_order": "none", "formation_energy_with_spin_orbit_eV_per_atom": -1.228, "band_gap_with_spin_orbit_eV": 0.0, "states_at_fermi_level_with_spin_orbit_per_eV_per_atom": 0.43, "dimensions_of_bonding": 3, "is_polar": false, "nearest_neighbours_Å": {"Hf–N": 2.26, "Hf–Rh": 2.72}, "neighbours": {"Hf1": "2 N at 2.28 Å (148° apart), 2 Rh at 2.72 Å and 10 Hf (4 at 3.15, 2 at 3.23 and 4 at 3.27 Å)", "Hf2": "2 N at 2.26 Å (91° apart), 3 Rh (2 at 2.72 and 1 at 3.02 Å) and 10 Hf at 3.15 to 3.36 Å", "Rh": "8 Hf (6 at 2.72 and 2 at 3.02 Å)", "N": "6 Hf (4 at 2.26 and 2 at 2.28 Å) [NHf₆ octahedron]"}, "shortest_distances_of_other_pairs_Å": {"Rh–Rh": 3.23}, "lowest_mixture_of_other_formulas": [{"formula": "Hf4Rh2N", "space_group": "Fd-3m", "share_of_atoms": 0.7, "formation_energy_eV_per_atom": -1.166, "structure_is_by_analogy": true}, {"formula": "Hf3N2", "space_group": "R-3m", "share_of_atoms": 0.167, "formation_energy_eV_per_atom": -1.608, "structure_is_from": "the Materials Project"}, {"formula": "Hf3N", "space_group": "P6_322", "share_of_atoms": 0.133, "formation_energy_eV_per_atom": -1.051, "structure_is_from": "Alexandria"}], "energy_above_that_mixture_meV_per_atom": -1}, "notes_on_the_results": {"notes": ["The relaxed crystal is itself among the listed phases, one from Alexandria.", "No lower state came from starting with parallel or opposed spins."]}, "run_times": {"relaxation_and_ground_state": ["r²SCAN single point, 8 runs (10 atoms): from 13 s (180 k-points, light settings) to 48 s (180 k-points, spin-polarised, light settings) on 4 vCPUs (AMD EPYC), summing to 3.7 min.", "r²SCAN single point, 4 runs (20 atoms, 96 k-points, spin-polarised, light settings): 26 to 35 s each on 16 vCPUs (AMD EPYC), summing to 2.0 min.", "r²SCAN relaxation, 2 runs (10 atoms): 15 s (288 k-points, 7 steps) and 21 s (600 k-points, 5 steps) on 16 vCPUs (AMD EPYC).", "r²SCAN single point with band energies (10 atoms, 288 k-points, bands at 238 k-points): 11 s on 16 vCPUs (AMD EPYC).", "r²SCAN single point with density of states (10 atoms, 108 k-points, 864-point k-mesh for the density of states): 14 s on 16 vCPUs (AMD EPYC).", "r²SCAN+SOC single point with density of states (10 atoms, 108 k-points, 864-point k-mesh for the density of states): 41 s on 16 vCPUs (AMD EPYC).", "Together these used 74 vCPU-minutes."]}}